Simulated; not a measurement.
{"material": "amorphous Ga₃₆Sn₂₄In₂₀Zn₂₀ oxide", "nominal_atomic_percent": {"Ga": 14.29, "In": 7.94, "O": 60.32, "Sn": 9.52, "Zn": 7.94}, "how_its_cells_were_made": "The learned potential PET-MAD-S 1.6 cooled 6 melts of about 99 atoms (starting temperature 3100 to 4000 K) at 69 to 87 K/ps, with its pressure corrected to DFT's, to 45% of their starting temperature, and then to 300 K in a few ps. VASP, in r²SCAN+rVV10 without spin, then relaxed each glass's atoms and volume at 0 K. Springs kept the hot anions from pairing. So fast a quench leaves more disorder than a real glass has, and the composition may really crystallise or unmix.", "cell": "Number 2 of 6. One cell's values scatter about the glass's.", "atoms_in_the_cell": {"Ga": 14, "In": 8, "O": 61, "Sn": 10, "Zn": 8}, "structure": {"method": "A learned potential's quench, last relaxed in r²SCAN+rVV10 by our DFT code.", "cubic_cell_side_angstrom": 10.89, "positions_angstrom": {"Ga": [[5.01, 1.88, 6.53], [2.4, 8.29, 7.51], [6.1, 0.92, 2.25], [2.46, 8.88, 10.72], [6.49, 5.58, 2.32], [6.1, 4.69, 6.86], [10.86, 2.09, 3.9], [9.13, 9.34, 0.43], [10.46, 7.39, 8.95], [10.19, 3.77, 10.06], [7.31, 7.45, 8.2], [3.96, 10.48, 8.11], [9.86, 10.28, 3.59], [2.91, 3.37, 1.32]], "In": [[2.02, 5.44, 9.94], [4.66, 6.94, 9.26], [8.06, 0.98, 10.26], [0.36, 10.54, 8.62], [3.4, 6.7, 1.68], [8.09, 6.31, 10.83], [1.73, 5.35, 6.81], [7.53, 8.53, 3.4]], "O": [[5.16, 5.42, 5.47], [0.33, 5.74, 8.7], [1.09, 8.65, 9.13], [4.14, 8.66, 0.9], [7.82, 4.31, 6.3], [1.28, 0.63, 4.31], [9.46, 0.09, 7.58], [5.27, 0.07, 6.91], [5.64, 8.37, 4.34], [3.97, 5.72, 10.77], [5.19, 3.34, 7.74], [0.21, 6.77, 3.32], [10.07, 10.78, 10.57], [1.09, 3.49, 10.45], [1.54, 7.42, 6.12], [7.54, 2.1, 2.8], [3.79, 9.04, 9.25], [4.06, 3.05, 2.78], [0.87, 1.58, 7.67], [8.2, 10.37, 4.54], [3.91, 1.31, 8.73], [2.27, 10.18, 7.33], [1.35, 9.62, 1.18], [9.62, 4.98, 0.46], [1.47, 3.14, 4.31], [1.96, 1.82, 1.83], [1.74, 7.18, 0.39], [5.92, 2.63, 5.1], [7.19, 8.95, 7.21], [7.26, 7.18, 1.79], [6.03, 6.17, 7.91], [6.12, 1.46, 0.45], [2.66, 5.41, 4.8], [3.38, 1.8, 5.68], [4.08, 8.2, 6.51], [9.64, 3.42, 8.38], [10.25, 3.65, 2.93], [3.66, 3.03, 10.57], [10.06, 8.2, 7.29], [8.64, 7.7, 5.05], [3.1, 7.97, 3.38], [9.77, 7.75, 10.71], [7.05, 1.94, 8.82], [6.48, 9.97, 2.18], [10.66, 9.48, 5.04], [2.86, 6.63, 8.29], [9.51, 9.03, 2.23], [4.46, 0.41, 3.1], [4.83, 5.84, 2.95], [7.6, 9.9, 10.55], [2.08, 4.91, 1.9], [7.76, 4.67, 3.36], [10.27, 0.84, 2.54], [9.33, 2.39, 0.26], [9.49, 2.15, 5.21], [6.98, 4.59, 0.79], [6.55, 7.59, 9.97], [2.5, 4.04, 8.16], [8.7, 6.37, 8.68], [1.66, 0.65, 10.09], [10.73, 5.35, 5.7]], "Sn": [[7.77, 3.1, 4.67], [5.36, 2.44, 9.69], [4.08, 7.03, 4.86], [0.66, 0.58, 0.95], [8.88, 9.53, 6.28], [2.16, 2.36, 9.09], [10.64, 7.41, 5.25], [2.96, 1.61, 3.7], [8.6, 3.62, 1.71], [0.94, 4.92, 3.6]], "Zn": [[0.33, 7.83, 1.65], [9.8, 1.99, 7.17], [4.41, 9.37, 2.84], [4.39, 4.22, 4.22], [9.39, 5.0, 7.29], [5.65, 9.32, 6.01], [6.04, 9.01, 0.46], [1.77, 0.74, 6.15]]}}, "density": {"method": "The volume that VASP's r²SCAN+rVV10 gave after the learned potential's quench.", "known_error": "It was 4% from the measured density (root mean square) in 45 oxide glasses and dense films.", "g_per_cm3": 5.89}, "thermal_conductivity": {"method": "Calculated by the harmonic theory of Allen and Feldman, in r²SCAN+rVV10 without spin, by our plane-wave PAW DFT code. That relaxed the cell's atoms again at its volume, to 0.003 eV/Å, and found its force constants by perturbation theory, at 500 eV and Γ. They were interpolated to 4×4×4 wavevectors, with the long-ranged forces of the Born charges. A mode's diffusivity sums its couplings to the others by the heat flux, and we gave that sum's delta function a Gaussian's standard deviation of 1 meV, which is four spacings of the lower half of the modes. The modes have Bose–Einstein statistics, and the structure is frozen at every temperature. Anharmonicity, the long free paths of sound waves, any electrons' heat and a film's interfaces are left out.", "known_error": "It usually reads low, and it failed its check on films. For about 55 bulk oxide glasses at room temperature, it gave a median 0.8 of the measured value, and 0.65 to 1.1 for eight in ten. About a quarter of those were measured as diffusivities, which we multiplied by our own heat capacities. For 19 oxide and nitride films the median was 0.8 too, but that range was 0.5 to 1.6, and it predicted the changes between one laboratory's films no better than assuming none. In–Zn and In–Ga–Zn oxides read 0.45 to 0.75, and no oxide of Hf or Zr could be checked. Other temperatures are nearly unchecked, and the cold values can be much lower still, as Si₃N₄'s was at 100 K.", "at_300_k_w_per_m_k": 0.782, "along_x_y_and_z_at_300_k_w_per_m_k": [0.735, 0.794, 0.816], "by_temperature_w_per_m_k": {"100 K": 0.436, "150 K": 0.575, "200 K": 0.67, "250 K": 0.736, "300 K": 0.782, "400 K": 0.837, "500 K": 0.868, "600 K": 0.886}}, "dielectric_response": {"method": "Perturbation theory in r²SCAN+rVV10 by our DFT code, on a shifted 2×2×2 mesh, with the ions' part from the harmonic modes at Γ. One soft mode can dominate that part in a cell.", "known_error": "These weren't themselves checked against measurements. In 356 oxide cells both constants were a median 2% above those of a method in VASP, whose static constant erred by about 25% against measured oxides. That one was 1.6 to 1.8 times too high for five of nine films with much La or Zr, and only 0.4 to 0.6 of the four highest measured constants, those of Nb₂O₅, SrTa₂O₆, LaLuO₃ and a bismuth borate.", "electronic_dielectric_constant": 3.97, "static_dielectric_constant": 12.7, "mean_born_charges_e": {"Ga": 2.93, "In": 3.19, "O": -2.02, "Sn": 3.92, "Zn": 2.18}}, "run_times": ["r²SCAN+rVV10 relaxation, perturbation theory with a field and Allen–Feldman sums in our DFT code (101 atoms): 636 s on 16 vCPUs (AMD EPYC)."]}